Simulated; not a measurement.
{"formula": "AlGeP", "space_group": "P3m1", "property": "point defect", "of": {"defect": "Ge vacancy", "site": ["Ge", "1c", "2/3", "1/3", 0.6521]}, "method": {"name": "r²SCAN supercell at one k-point, searched from several starting structures in PBEsol, corrected for its size, and set against HSE06's band edges", "program": "VASP 6.6.1, with our DFT code for the band edges and the permittivity, and pydefect 0.10.1 for the correction"}, "caution": "Some of these results are doubtful; see the notes after them.", "values": {"host_band_gap_eV": 1.29, "stable_charges": [0, -1, -2], "further_charges_may_be_stable": true, "transition_levels": [{"charges": "0/-1", "above_valence_band_eV": 0.74, "below_conduction_band_eV": 0.54}, {"charges": "-1/-2", "above_valence_band_eV": 1.24, "below_conduction_band_eV": 0.05}], "formation_energy_with_fermi_level_at_valence_band_top_eV": {"+1": 2.49, "0": 2.2, "-1": 2.94, "-2": 4.19}, "formation_energy_with_fermi_level_in_mid_gap_eV": 2.2, "growth_for_these_energies": {"favours_the_defect": "most", "chemical_potentials_from_elements_at_0_K_eV": {"Ge": 0.0}, "in_equilibrium_with": ["the phases into which the crystal would decompose, in its place", "elemental Ge"]}, "unpaired_electrons": {"0": 0, "-1": 1, "-2": 0}, "capture_of_a_carrier": {"charge_before": -1, "captures": "hole", "zero_phonon_line_eV": 0.75, "relaxation_energy_eV": 0.2, "mean_phonon_energy_meV": 23, "huang_rhys_factor": 8.4, "classical_barrier_to_nonradiative_capture_eV": 0.38, "emission_peak_if_radiative_eV": 0.55, "emission_width_at_300_K_eV": 0.25}}, "structure": {"cell": {"a": 3.92, "c": 9.641}, "sites": [["Al", "1a", 0, 0, 0], ["Al", "1b", "1/3", "2/3", 0.3268], ["Ge", "1a", 0, 0, 0.7411], ["Ge", "1c", "2/3", "1/3", 0.6521], ["P", "1b", "1/3", "2/3", 0.0816], ["P", "1c", "2/3", "1/3", 0.4067]], "relaxed_in": "r²SCAN", "starting_structure": "a calculated one from the Alexandria database"}, "ground_state": {"method": "r²SCAN", "program": "our DFT code", "energy_above_hull_meV_per_atom": 63, "magnetic_order": "none"}, "notes_on_the_results": {"notes": ["Charges from +2 to −2 were calculated, in a supercell of 54 atoms whose images lie 11.8 Å apart. There, at one mean-value k-point, away from Γ, VASP relaxed 17 defect structures with PBEsol, and then, with r²SCAN, the best at each charge that the defect held. A relaxation stops, often at its first step in the second functional, once it is predicted to gain under 4 meV more in the first or 8 meV in the second, and that gain is counted. One that runs out of steps may have up to 50 meV left. The size correction (after Kumagai and Oba) uses a static permittivity of 11.3 to 11.4 by axis. Of two sites it is on the one that is lowest at a charge of 0, by 0.20 eV in PBEsol. Its other charges were started only there, and on another site its levels may differ.", "Aligned by the mean electrostatic potential, HSE06's valence-band top lies 0.21 eV below r²SCAN's, and its conduction-band bottom 0.08 eV above r²SCAN's, whose gap is 1.00 eV with the supercell's settings. Unless it is said below, a deep level stays put while those edges move, so its depth changes by that edge's shift.", "No positive state was found to be stable in the gap (though the crossing (+1/0) lies only 0.29 eV inside the valence band).", "At a charge of 0, its nearest P (at first 2.37 Å away) moves about 0.15 Å inwards, and its 3 nearest Ge (at first 2.42 Å away) move about 0.05 Å inwards. At a charge of −1, with one unpaired electron and 49% of the atoms' spin on one Ge, its nearest P (at first 2.37 Å away) moves about 0.1 Å inwards, and its 3 nearest Ge (at first 2.42 Å away) move about 0.2 Å inwards. At a charge of −2, its nearest P (at first 2.37 Å away) moves about 0.05 Å inwards, and its 3 nearest Ge (at first 2.42 Å away) move about 0.4 Å inwards.", "These energies put the crystal 63 meV per atom above its competing phases of other formulas, so it is taken as level with them, which narrows the chemical potentials' range or fixes them.", "At a charge of −1 the defect can capture a hole from the valence-band top, which frees 0.75 eV. The atoms then move, by 3.0 amu^½ Å in mass-weighted distance, and give 0.20 eV to phonons, so the emission peaks at 0.55 eV. Of that relaxation, 0.02 eV is the correction for the cell's size, mostly for the ions' polarisation beyond it. The motion and its forces are only those within the cell. By the forces that set off that motion, the phonons' mean energy is 23 meV, and so the Huang–Rhys factor is 8.4. That makes the band 0.16 eV wide at half its height in the cold, and 0.25 eV at 300 K. The two states' parabolas cross 0.38 eV up, which is the classical barrier to capture without light. Any error in HSE06's gap passes into these energies. Stiff modes rule the phonons' mean energy, so the Huang–Rhys factor is a lower bound. In our tests in GaN, this method's emission peaks were 0.15 to 0.9 eV too low.", "That near the conduction-band bottom, and at so high a charge, (−1/−2) may not lie in the gap at all, given the error of the correction for the cell's size.", "A separate search, for the crystal's doping limits, found this defect lower, with a formation energy at the valence-band top of 1.79 eV at a charge of +2 and 2.00 eV at +1, though perhaps on another site. So a stable charge or a level may be missing or wrong here.", "With the Fermi level at the valence-band top, the formation energy is 3.24 eV at a charge of +2. By these runs that charge is never stable, and in a larger cell the defect may not keep it.", "No growth is in equilibrium with so unstable a crystal. Its own atoms' chemical potentials are on average 0.06 eV higher than those that are used, and one element's may be many times that, which would shift the formation energies, but not the levels.", "At a charge of +1, where it isn't stable, the last carriers may be the band's own, which only so small a cell holds near the defect. The level (−1/−2) lies inside r²SCAN's own conduction band, and would leave the gap if it moved with that edge to HSE06's.", "The remaining notes are on the crystal's structure and ground state.", "At its size, the gap in r²SCAN is typically 20 to 40% too narrow, by our tests, and can be under half the real one."], "on_the_method": {"known_error": "This sort of defect wasn't checked systematically, but donors' levels deeper than 0.1 eV were 0.4 eV from measured ones on average, and anion vacancies' 0.6 eV; formation energies were 0.5 eV off for Schottky and Frenkel pairs, nearly all in halides, and a like calculation of neutral oxygen vacancies was 0.8 eV off."}}, "run_times": {"this_property": ["Our DFT code, r²SCAN single point (6 atoms, 72 k-points): 6 s on 4 vCPUs (AMD EPYC).", "Our DFT code, HSE06 single point (6 atoms, 144 k-points): 27 s on 16 vCPUs (AMD EPYC).", "Our DFT code, r²SCAN single point with band energies (6 atoms, 144 k-points, bands at 4 k-points): 5 s on 4 vCPUs (AMD EPYC).", "Our DFT code, r²SCAN DFPT Γ-point phonons, permittivity and Born charges with their ground state (6 atoms, 243 k-points, 1,125-point k-mesh for the density and further k-points of its own for the field's response): 39 s on 16 vCPUs (AMD EPYC).", "pydefect, finite-size charge corrections, 19 runs: 2 to 4 s each on 4 vCPUs (AMD EPYC), summing to 51 s.", "Its runs, timed or not, include those on the perfect crystal, and any on an element, but not those behind its hull of competing phases."]}}